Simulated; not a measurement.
{"subject": "Segregation of Ag to the coincidence interface of Mo(110) with Ti(0001)", "series": ["Guests at the coincidence interface of Mo(110) with Ti(0001), in which the guest changes", "Ag at the interfaces of Mo (bcc), in which the other material or the faces that meet changes"], "method": "Plane-wave PAW r²SCAN, at a cutoff of 450 eV, with no spin–orbit coupling, zero-point energy or entropy. The periodic cell has 146 sites and one guest for every 1.05 nm² of the interface, 7.7 Å from its images. Its size is fixed, and its second interface, whose atoms are held, is 13.4 Å away across the Mo. The learned potential PET-MAD proposed forms at the interface from 45 starts. r²SCAN relaxed 7 of those forms, mostly the likeliest to be lowest. The perfect crystal, in a cell of 128 sites, was searched likewise. The starts had the guest both on sites and in holes, and an atom that it replaces goes to the perfect crystal. A guest beside a vacancy wasn't tried, and a large one may lie lower there. Nor was it tried on the sites of the Ti or inside that, where it may lie lower. Relaxations ran to 0.015 eV/Å, looser than the program's default, on 3 k-points with a Gaussian smearing of 0.25 eV. Each energy is a single point on 24 k-points, at a smearing of 0.15 eV, with a search for lower electronic states, extrapolated to no smearing. In those the program solves a few k-points and interpolates to the rest, which isn't its default, and the search's trials take a coarser mesh. The other cells' meshes are about as dense. The other methods are such single points on r²SCAN's lowest structures, scaled to their own volume of Mo: PBEsol (330 eV, lengths × 0.9932) and RPBE (330 eV, lengths × 1.008). Neighbours are an element's atoms up to 1.25 times as far as its nearest. A Bader charge is left out where the program warned that the basins are ill-defined. A segregation energy is a form's energy less that of the guest's lowest form in the perfect crystal, so a negative one means that the interface binds it. Whether the guest would dissolve or precipitate isn't tested.", "known_errors": "In our tests on 6 cases at interfaces, twice the area moved the lowest segregation energy by 0.04 eV on average (8% of the mean size, and at most 0.11 eV), and the change in the work of separation by 0.07 eV on average (8% of the mean size, and at most 0.18 eV). Harder searches on other potentials found a form over 0.05 eV lower, in the bulk or at the interface, in none of 20 random cases, and on the faces in 4 of 20. None of those tests had a compound wire or SiO2. ", "lab_check": "Too few measurements could be compared to pass or fail our segregation energies at interfaces. Against the only one, a loosely measured enthalpy at Al's interface with Al₂O₃, r²SCAN bound the guest too weakly, by 57% of the measured size.", "clean_interface": {"method": "r²SCAN", "surface_cells_of_wire_and_partner": [15, 14], "angle_between_their_shortest_lattice_vectors_deg": 0.4, "wire_strain_percent": 0, "partner_principal_strains_percent": [1.4, -0.6], "wire_thickness_A": 13.4, "partner_thickness_A": 9.2, "wire_atoms_in_a_full_layer": 15, "wire_atoms_added_at_the_interface": 0, "wires_outer_layers": [{"atoms": 15, "spacing_from_the_partners_first_layer_A": 2.27}], "pairs_across_the_interface": {"Mo-Ti": {"shortest_A": 2.65, "within_3.77_A": {"pairs_per_nm2": 53.2, "mean_A": 3.0}}}, "work_of_separation_J_m2": 4.78, "work_of_parting_one_layer_within_the_wire_J_m2": 5.77, "partner": "Every layer of it has distorted, by 0.18 to 0.34 Å.", "found_by": "learned potentials' searches over translations and the number of the wire's atoms, with the lowest forms relaxed in r²SCAN. The orientation and termination were chosen, and the interface was kept sharp."}, "doubts": ["Some of these results are doubtful; see the notes after them."], "in_the_perfect_crystal": [{"form": "in place of Mo", "r²SCAN": {"site_without_the_guest": {"neighbours": "14 Mo at a mean 2.91 Å", "Voronoi_volume_A3": 15.6}, "guest_to_neighbours_A": {"Mo": [2.79, 2.79, 2.79, 2.79, 2.79, 2.79, 2.79, 2.79, 3.11, 3.11, 3.12, 3.12, 3.12, 3.12]}, "guest_Voronoi_volume_A3": 16.3, "largest_move_of_the_host_A": 0.06, "guest_Bader_charge_e": -0.61, "guest_Hirshfeld_moment_muB": 0.0}, "PBEsol": {"guest_Hirshfeld_moment_muB": 0.0}, "RPBE": {"guest_Hirshfeld_moment_muB": 0.0}}], "at_the_interface": [{"form": "interstitial, 1.1 Å from the plane, towards the Ti", "such_places_per_nm2": 0.95, "note": "The guest or the wire has displaced an atom of the other material, so the interface is no longer sharp.", "r²SCAN": {"nearest_site_of_the_clean_cell_A": 1.49, "guest_to_neighbours_A": {"Ti": [2.68, 2.7, 2.7, 2.74, 2.78, 3.06, 3.12, 3.24, 3.33], "Mo": [2.82, 2.85, 3.12, 3.25]}, "guest_Voronoi_volume_A3": 16.8, "largest_move_of_the_host_A": 1.23, "guest_Hirshfeld_moment_muB": 0.0, "segregation_energy_eV": -1.89}}, {"form": "in place of Mo, 1.1 Å from the plane (the roomiest site)", "such_places_per_nm2": 0.95, "r²SCAN": {"site_without_the_guest": {"neighbours": "10 Mo at a mean 2.91 Å and 4 Ti at a mean 3.09 Å", "Voronoi_volume_A3": 16.4}, "guest_to_neighbours_A": {"Ti": [2.74, 2.76, 3.36, 3.38], "Mo": [2.81, 2.81, 2.81, 2.82, 2.84, 2.85, 3.15, 3.15, 3.17, 3.18]}, "guest_Voronoi_volume_A3": 17.1, "largest_move_of_the_host_A": 0.12, "guest_Hirshfeld_moment_muB": 0.0, "segregation_energy_eV": -0.72}, "PBEsol": {"guest_Hirshfeld_moment_muB": 0.0}, "RPBE": {"guest_Hirshfeld_moment_muB": 0.0}}, {"form": "in place of Mo, 1.1 Å from the plane", "such_places_per_nm2": 0.95, "r²SCAN": {"site_without_the_guest": {"neighbours": "10 Mo at a mean 2.90 Å and 3 Ti at a mean 2.92 Å", "Voronoi_volume_A3": 16.2}, "guest_to_neighbours_A": {"Ti": [2.74, 2.8, 3.15], "Mo": [2.81, 2.81, 2.81, 2.81, 2.85, 2.85, 3.14, 3.16, 3.17, 3.19]}, "guest_Voronoi_volume_A3": 17.0, "largest_move_of_the_host_A": 0.14, "guest_Hirshfeld_moment_muB": 0.0, "segregation_energy_eV": -0.71}}, {"form": "in place of Mo, 1.1 Å from the plane", "such_places_per_nm2": 0.95, "r²SCAN": {"site_without_the_guest": {"neighbours": "10 Mo at a mean 2.90 Å and 3 Ti at a mean 2.91 Å", "Voronoi_volume_A3": 16.2}, "guest_to_neighbours_A": {"Ti": [2.74, 2.77, 3.17], "Mo": [2.8, 2.8, 2.81, 2.82, 2.84, 2.85, 3.13, 3.16, 3.16, 3.19]}, "guest_Voronoi_volume_A3": 17.0, "largest_move_of_the_host_A": 0.17, "guest_Hirshfeld_moment_muB": 0.0, "segregation_energy_eV": -0.7}}, {"form": "in place of Mo, 1.2 Å from the plane", "such_places_per_nm2": 0.95, "r²SCAN": {"site_without_the_guest": {"neighbours": "10 Mo at a mean 2.89 Å and 3 Ti at a mean 2.89 Å", "Voronoi_volume_A3": 15.9}, "guest_to_neighbours_A": {"Ti": [2.73, 2.88, 2.96], "Mo": [2.78, 2.79, 2.8, 2.81, 2.83, 2.85, 3.11, 3.15, 3.16, 3.19]}, "guest_Voronoi_volume_A3": 16.8, "largest_move_of_the_host_A": 0.15, "guest_Hirshfeld_moment_muB": 0.0, "segregation_energy_eV": -0.7}}, {"form": "in place of Mo, 1.2 Å from the plane", "such_places_per_nm2": 0.95, "r²SCAN": {"site_without_the_guest": {"neighbours": "10 Mo at a mean 2.89 Å and 3 Ti at a mean 2.89 Å", "Voronoi_volume_A3": 15.9}, "guest_to_neighbours_A": {"Ti": [2.72, 2.85, 2.96], "Mo": [2.79, 2.79, 2.8, 2.81, 2.83, 2.86, 3.11, 3.15, 3.16, 3.2]}, "guest_Voronoi_volume_A3": 16.8, "largest_move_of_the_host_A": 0.15, "guest_Hirshfeld_moment_muB": 0.0, "segregation_energy_eV": -0.69}}, {"form": "in place of Mo, 3.4 Å from the plane (the tightest site)", "such_places_per_nm2": 0.95, "r²SCAN": {"site_without_the_guest": {"neighbours": "14 Mo at a mean 2.90 Å", "Voronoi_volume_A3": 15.5}, "guest_to_neighbours_A": {"Mo": [2.77, 2.78, 2.78, 2.79, 2.79, 2.79, 2.79, 2.8, 3.07, 3.09, 3.1, 3.12, 3.13, 3.14]}, "guest_Voronoi_volume_A3": 16.2, "largest_move_of_the_host_A": 0.24, "guest_Bader_charge_e": -0.62, "guest_Hirshfeld_moment_muB": 0.0, "segregation_energy_eV": 0.17}}], "lowest_form": {"segregation_energy_eV": {"r²SCAN": -0.72, "PBEsol": -0.7, "RPBE": -0.68}, "agreement": "The methods agree on the sign. In r²SCAN, PBEsol and RPBE the interface binds the guest. They span 0.04 eV, or 6% of the largest."}, "cohesion": {"method": "The cell is parted between its two materials by 13 Å of vacuum, with a dipole correction, and relaxed. The change in the work of separation is the guest's energy on the faces less that in its lowest form at the interface (Rice and Wang's measure), so a positive one strengthens it and a negative one embrittles it. This is ideal brittle parting, with no plasticity, and it matters only as far as the guest gathers there. r²SCAN relaxed 5 forms on the faces, all but one from the potential. The two materials stay joined at the cell's second interface.", "lab_check": "This sort missed its lab check, of the sign of a guest's effect on adhesion. With the guest in the lowest form that counted on either face, r²SCAN (in some cases r²SCAN+rVV10) had the right sign in 12 of 13 cases where it lowers a measured adhesion, and in 6 of 11 where it raises one (3 of 11 before we found values on oxides' faces unsound, and stopped counting them). With the guest kept on the wire's face those were 9 of 13 and 9 of 11. Most of the measurements are loose, and a bare face can be far more reactive than a real one.", "doubts": ["Some of these results are doubtful; see the notes after them."], "with_the_guest_on_the_face_of_the_wire": {"form": "added, 2.2 Å beyond the outermost plane of the face of Mo", "r²SCAN": {"guest_to_neighbours_A": {"Mo": [2.74, 2.74, 3.09, 3.12]}, "largest_move_of_the_host_A": 0.05, "guest_Bader_charge_e": -0.25, "guest_Hirshfeld_moment_muB": 0.0, "change_in_work_function_eV": -0.28, "segregation_energy_eV": -1.91}, "PBEsol": {"guest_Hirshfeld_moment_muB": 0.0}, "RPBE": {"guest_Hirshfeld_moment_muB": 0.0}, "change_in_work_of_separation_eV_per_guest": {"r²SCAN": -1.19, "PBEsol": -1.02, "RPBE": -1.42}, "at_this_coverage": {"r²SCAN": {"J_m2": -0.18, "percent_of_the_clean_work": -3.8}}, "agreement": "The methods agree on the sign. In r²SCAN, PBEsol and RPBE it lowers the work of this parting, which isn't the easiest. They span 0.40 eV, or 28% of the largest."}, "with_the_guest_on_the_face_of_the_other_material": {"form": "added, 2.0 Å beyond the outermost plane of the face of Ti", "r²SCAN": {"guest_to_neighbours_A": {"Ti": [2.69, 2.73, 2.81]}, "largest_move_of_the_host_A": 0.14, "guest_Hirshfeld_moment_muB": 0.19, "change_in_work_function_eV": -0.11, "segregation_energy_eV": -2.0}, "PBEsol": {"guest_Hirshfeld_moment_muB": 0.0}, "RPBE": {"guest_Hirshfeld_moment_muB": 0.08}, "change_in_work_of_separation_eV_per_guest": {"r²SCAN": -1.28, "PBEsol": -1.36, "RPBE": -1.63}, "at_this_coverage": {"r²SCAN": {"J_m2": -0.19, "percent_of_the_clean_work": -4.1}}, "agreement": "The methods agree on the sign. In r²SCAN, PBEsol and RPBE it lowers the work of separation of the interface. They span 0.35 eV, or 21% of the largest."}, "notes_on_the_results": {"doubts": ["In r²SCAN and RPBE, on the faces, the cell without the guest is magnetic, which may be an artefact."]}}, "structure": {"about": "The lowest form at the interface, relaxed in r²SCAN, in Å, from the guest outwards. The interface is normal to z.", "cell": [[0.0, 7.718, 0.0], [-13.643, 0.0, 0.0], [-0.46, 0.285, 22.588]], "atoms": "Ag 0.00 0.00 0.00; Ti 1.57 -0.56 2.18; Ti -1.60 0.53 2.19; Mo -0.94 2.65 -0.10; Mo 2.81 0.06 -0.14; Mo -2.81 -0.07 -0.13; Mo 0.94 -2.65 -0.09; Mo 0.91 1.31 -2.35; Mo -0.92 -1.33 -2.34; Mo 1.81 2.57 -0.11; Mo -1.80 -2.59 -0.10; Mo -1.80 1.24 -2.30; Mo 1.79 -1.25 -2.30; Ti 0.52 2.40 2.29; Ti -0.54 -2.43 2.29; Ti 3.47 1.62 2.14; Ti -3.47 -1.62 2.17; Mo -3.63 2.50 -0.09; Mo 3.63 -2.51 -0.10; Ti -0.16 -0.63 4.44; Mo 3.65 1.30 -2.30; Mo -3.64 -1.32 -2.29; Mo 0.00 -3.87 -2.34; Mo 0.00 -0.01 -4.53; Ti 2.51 -3.34 2.18; Ti -2.53 3.33 2.18; Ti 1.89 1.35 4.48; Ti 4.43 -1.07 2.17; Ti -4.46 1.05 2.19; Ti -1.17 2.13 4.48; Mo -2.73 3.83 -2.30; Mo 2.72 -3.84 -2.31; Mo -4.55 1.27 -2.29; Mo 4.54 2.65 -0.09; Mo 4.55 -1.28 -2.30; Mo -4.54 -2.66 -0.07; Mo 2.73 -0.01 -4.52; Mo -0.92 2.57 -4.53; Mo -2.74 -0.01 -4.53; Mo 0.91 -2.59 -4.53; Mo 5.46 0.03 -0.08; Ti -3.07 -0.12 4.52; Mo -5.47 -0.04 -0.07; Ti 2.85 -1.46 4.47; Mo 1.83 2.56 -4.54; Mo -1.83 -2.58 -4.54; Ti -2.14 -2.85 4.51; Ti 0.88 -3.49 4.51; Mo -3.64 2.55 -4.52; Mo 3.64 -2.57 -4.51; Ti -4.02 2.60 4.50; Ti 4.81 0.74 4.47; Ti 3.82 3.48 4.46; Ti 6.33 1.33 2.18; Ti -6.36 -1.32 2.18; Mo 6.36 -2.56 -0.07; Mo -6.37 2.55 -0.06; Mo -6.36 -1.30 -2.28; Mo 6.37 1.28 -2.28; Ti 5.38 -3.73 2.17; Mo 4.55 2.57 -4.52; Mo -4.55 -2.59 -4.52; Ti -5.40 3.73 2.18; Mo 0.90 1.27 -6.74; Mo -0.92 -1.30 -6.75; Ti 1.52 -0.43 6.83; Ti -1.48 0.40 6.85; Mo 5.46 -3.86 -2.28; Mo -5.46 -3.88 -2.28; Mo -5.46 -0.01 -4.52; Mo 5.46 -0.01 -4.52; Mo 1.82 -1.30 -6.75; Ti -4.97 -2.40 4.49; Mo -1.83 1.27 -6.76; Ti 0.49 2.42 6.82; Ti -0.53 -2.40 6.83; Ti -5.94 0.30 4.50; Ti 5.77 -2.00 4.49; Mo 3.65 1.27 -6.75; Mo -0.01 -3.87 -6.74; Mo -3.65 -1.31 -6.76; Ti 3.49 1.79 6.80; Ti -3.45 -1.79 6.84; Ti -2.45 3.18 6.85; Ti 2.55 -3.19 6.82; Ti 4.43 -0.93 6.81; Ti -4.42 0.95 6.83; Mo -6.37 2.56 -4.52; Mo 6.37 -2.58 -4.52; Mo 4.56 -1.30 -6.75; Mo 2.74 -3.87 -6.75; Mo -4.56 1.27 -6.77; Mo -2.74 -3.88 -6.77; Ti -6.90 3.00 4.50; Mo 0.01 -0.04 -8.95; Ti -0.17 -0.51 9.13; Ti 1.89 1.35 9.05; Mo 2.72 0.00 -8.94; Mo 0.92 -2.60 -8.94; Mo -0.90 2.53 -8.97; Mo 6.37 1.28 -6.76; Mo -6.37 -1.30 -6.76; Mo -2.73 -0.03 -8.99; Ti 6.33 1.35 6.82; Ti -6.34 -1.35 6.81; Ti 5.38 -3.66 6.81; Ti -5.38 3.67 6.81; Mo 1.82 2.56 -8.94; Mo 5.46 -3.86 -6.76; Ti -1.15 2.32 9.16; Mo -5.46 -3.87 -6.77; Mo -1.82 -2.61 -8.98; Ti -3.07 0.03 9.15; Ti 2.91 -1.58 9.12; Ti 0.85 -3.44 9.04; Ti -2.12 -2.66 9.17; Mo 3.63 -2.56 -8.96; Mo -3.64 2.54 -9.00; Ti -4.02 2.69 9.14; Ti 4.85 0.60 9.15; Mo 4.54 2.58 -8.98; Mo -4.55 -2.59 -9.01; Ti 3.89 3.33 9.14; Mo 5.45 0.00 -8.99; Mo -5.46 -0.01 -9.01; Ti -4.98 -2.37 9.14; Ti -5.93 0.29 9.14; Ti 5.81 -2.10 9.13; Mo -0.92 -1.38 -11.14; Mo 0.90 1.24 -11.18; Mo 6.36 -2.57 -9.00; Mo -6.37 2.57 -9.01; Mo -1.81 1.18 -11.18; Mo 1.81 -1.31 -11.20; Ti -6.88 2.95 9.13; Mo 3.64 1.32 -11.16; Mo -0.01 -3.93 -11.16; Mo -3.63 -1.36 -11.21; Mo 4.55 -1.22 -11.16; Mo 2.72 -3.85 -11.19; Mo -4.54 1.24 -11.22; Mo -2.72 -3.96 -11.19; Mo 6.36 1.34 -11.21; Mo -6.37 -1.26 -11.22; Mo 5.44 -3.79 -11.19; Mo -5.46 -3.87 -11.22"}, "notes_on_the_results": {"doubts": ["A form at the interface that relaxed about 1.0 eV lower isn't counted, since in it the materials mixed."]}, "run_times": ["relaxations with the learned potential PET-MAD, which propose the guest's sites, 3 runs (128 to 146 atoms): 97 to 144 s each on 16 vCPUs (AMD EPYC, Intel Xeon).", "r²SCAN relaxation, 14 runs (128 to 147 atoms): 177 to 851 s each on 8 vCPUs (AMD EPYC, AMD EPYC 9755).", "r²SCAN single point, with a search for lower electronic states, in the DFT code, 2 runs (128 to 146 atoms): 340 to 930 s each on 16 vCPUs (AMD EPYC).", "r²SCAN single point, with a search for lower electronic states, in the DFT code, 2 runs (128 to 146 atoms): 37 to 49 s each on one H200.", "PBEsol stresses of the perfect crystal, for its lattice, in the DFT code (1 atoms): 5 s on 16 vCPUs (AMD EPYC).", "PBEsol single point, with a search for lower electronic states, in the DFT code (128 atoms): 274 s on 16 vCPUs (AMD EPYC).", "PBEsol single point, with a search for lower electronic states, in the DFT code, 2 runs (128 to 146 atoms): 19 to 21 s each on one H200.", "RPBE stresses of the perfect crystal, for its lattice, in the DFT code (1 atoms): 4 s on 16 vCPUs (AMD EPYC).", "RPBE single point, with a search for lower electronic states, in the DFT code (128 atoms): 205 s on 16 vCPUs (AMD EPYC).", "RPBE single point, with a search for lower electronic states, in the DFT code, 6 runs (128 to 147 atoms): 17 to 27 s each on one H100.", "r²SCAN single point, with a search for lower electronic states, in the DFT code, 11 runs (146 to 147 atoms): 53 to 279 s each on one H100.", "PBEsol single point, with a search for lower electronic states, in the DFT code, 5 runs (146 to 147 atoms): 25 to 83 s each on one H100.", "RPBE single point, with a search for lower electronic states, in the DFT code (146 atoms): 21 s on one H200.", "r²SCAN relaxation (146 atoms): 26 s on one H200.", "r²SCAN relaxation, 4 runs (146 to 147 atoms): 843 to 2,502 s each on 16 vCPUs (AMD EPYC, AMD EPYC 9755, Intel Xeon 6975P-C).", "r²SCAN relaxation, 2 runs (146 to 147 atoms): 28 to 37 s each on one H100."]}